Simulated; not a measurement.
{"formula": "Ba3Ca2Si2N6", "space_group": "C2/c", "property": "point defect", "of": {"defect": "O on N's site", "site": ["N", "8f", 0.0637, 0.4535, 0.3707]}, "method": {"name": "HSE06 supercell at one k-point, with the atoms held where r²SCAN left them after a search in PBEsol, and corrected for its size", "program": "VASP 6.6.1, with our DFT code for the band gap and the permittivities, and pydefect 0.10.1 for the correction"}, "notes": ["Only the nearest neighbours are listed, so longer bonds may be left out.", "The remaining notes are on the crystal's structure and ground state.", "The gap in r²SCAN is typically 20 to 30% too narrow, by our tests."], "caution": "Some of these results are doubtful; see the notes after them.", "structure": {"cell": {"a": 10.06, "b": 6.833, "c": 13.288, "beta": 101.51}, "sites": [["Ba", "4e", 0, 0.0964, 0.25], ["Ba", "8f", 0.0599, 0.2373, 0.9923], ["Ca", "8f", 0.152, 0.4406, 0.7174], ["Si", "8f", 0.221, 0.3511, 0.4205], ["N", "8f", 0.0637, 0.4535, 0.3707], ["N", "8f", 0.1671, 0.1036, 0.6613], ["N", "8f", 0.2126, 0.0908, 0.4461]], "relaxed_in": "r²SCAN", "starting_structure": "a calculated one from the Materials Project"}, "values": {"host_band_gap_eV": 2.63, "stable_charges": [1, 0], "further_charges_may_be_stable": true, "transition_levels": [{"charges": "+1/0", "above_valence_band_eV": null, "below_conduction_band_eV": null}]}, "ground_state": {"method": "r²SCAN", "program": "our DFT code", "energy_above_hull_meV_per_atom": 0, "magnetic_order": "none"}, "notes_on_the_results": {"notes": ["Charges from +1 to −1 were calculated, in a supercell of 78 atoms whose images lie 10.1 Å apart. There, at one mean-value k-point, away from Γ, VASP relaxed eleven defect structures with PBEsol, and then, with r²SCAN, the best at each charge that the defect held. A relaxation stops, often at its first step in the second functional, once it is predicted to gain under 4 meV more in the first or 8 meV in the second, and that gain is counted. One that runs out of steps may have up to 50 meV left. The size correction (after Kumagai and Oba) uses a static permittivity of 16.4 to 19.9 by axis. Of three sites it is on the one that is lowest at a charge of +1, by 0.11 and 0.51 eV in PBEsol. Its other charges were started only there, and on another site its levels may differ.", "VASP then ran HSE06 on two of the defect's structures and on the perfect cell, with the atoms held. Those are the states that were stable in r²SCAN or might become so, and the hybrid hasn't tested any other charge. The valence-band top is the perfect cell's highest level, moved by r²SCAN's step from its k-point to the true top, and the gap of 2.6 eV is HSE06's by our DFT code.", "A carrier that is widely spread in r²SCAN isn't shown to be localised in the hybrid. In so small a cell its exchange with itself and the size correction then make its level too deep, so that isn't settled.", "As the Fermi level rises through the gap, the defect's charge goes from +1 to 0. (+1/0) isn't settled, and came out 2.47 eV above the valence-band top and 0.16 eV below the conduction-band bottom. No negative state was found to be stable in the gap.", "Counting from the valence-band top, the study from r²SCAN's energies, in the same gap, has (+1/0) not settled.", "At a charge of +1, it has 1 Si at 1.71 Å and 2 Ca at 2.41 to 2.60 Å, where N had 1 Si at 1.74 Å and 2 Ca at 2.36 to 2.49 Å. At a charge of 0, with one unpaired electron and 58% of the atoms' spin on two Ba and two Ca, it has 1 Si at 1.71 Å and 2 Ca at 2.42 to 2.61 Å, where N had 1 Si at 1.74 Å and 2 Ca at 2.36 to 2.49 Å.", "At a charge of 0 the structure wasn't relaxed in the hybrid, and may spread the electron too far in so polar a crystal, so its level may be deeper.", "At a charge of −1 the extra electrons spread widely from each of the search's usual starting structures that settled in PBEsol, whose conduction band lies too low. So three distorted starting structures were relaxed again at a k-point where that band lies 0.31 eV higher. None gave a settled structure with those electrons localised in the gap. A DX centre isn't ruled out.", "HSE06 often makes so wide a gap too narrow, by a few tenths of an eV or, in the widest, by over 2 eV, so levels may lie further from one edge or both than is given, and one just inside the true gap may be missed."], "on_the_method": {"known_error": "Twenty donors' levels were 0.13 eV from measured ones on average, but the eight deeper than 0.1 eV were 0.3 off and the worst 1.2."}}, "run_times": {"this_property": ["Our DFT code, r²SCAN single point (26 atoms, 24 k-points): 15 s on 4 vCPUs (AMD EPYC).", "Our DFT code, HSE06 single point with band energies (26 atoms, 30 k-points, bands at 2 k-points): 3.7 min on 16 vCPUs (AMD EPYC).", "Our DFT code, r²SCAN single point with band energies (26 atoms, 42 k-points, bands at 4 k-points): 9 s on 16 vCPUs (AMD EPYC).", "Our DFT code, r²SCAN DFPT Γ-point phonons, permittivity and Born charges with their ground state (26 atoms, 36 k-points, further k-points of its own for the field's response): 2.3 min on 16 vCPUs (AMD EPYC).", "pydefect, finite-size charge corrections, 18 runs: 2 to 7 s each on 4 vCPUs, summing to 51 s.", "Its runs, timed or not, include those on the perfect crystal, and the semilocal search for the defect's structures."]}}